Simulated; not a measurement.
{"formula": "BaTe4O9", "space_group": "C2/c", "property": "refractive index and optical absorption", "method": {"name": "r²SCAN by independent particles, moved to HSE06's gap, without excitons, local fields, phonons or spin–orbit coupling", "program": "dft", "known_error": "In our tests on 54 crystals with direct gaps over 1.2 eV, it missed the refractive index measured below the gap by 3% on average, while Abbe numbers were about a quarter too high, and absorption near the edge was often only half the measured."}, "notes": ["If p, d or f levels of Te form a band edge, spin–orbit coupling mixes them, which can brighten a weak or forbidden transition, though not one that parity forbids, and can shrink the spread between polarisations.", "Coordinates of k are in the reciprocal axes of the conventional cell.", "The remaining notes are on the crystal's structure and ground state.", "The gap in r²SCAN is typically 20 to 30% too narrow, by our tests."], "values": {"refractive_index_at_long_wavelengths": 2.02, "electronic_permittivity": 4.09, "refractive_index_at_589_nm": 2.08, "refractive_index_at_589_nm_by_polarisation": {"along b": 2.02, "along a": 2.04, "perpendicular to the ab plane": 2.18}, "birefringence_at_long_wavelengths": 0.14, "birefringence_at_589_nm": 0.159, "abbe_number": 25, "onset_of_direct_absorption_at_1_per_μm_eV": 4.41, "onset_above_band_gap_eV": 0.12, "onset_of_direct_absorption_at_10_per_μm_eV": 4.91, "direct_absorption_at_589_nm_per_μm": 0, "efficiency_of_an_ideal_solar_cell_0.5_μm_thick_by_direct_absorption_percent": 0.0}, "structure": {"cell": {"a": 19.693, "b": 4.55, "c": 23.294, "beta": 113.13}, "sites": [["Ba", "8f", 0.2089, 0.2174, 0.1596], ["Te", "8f", 0.0398, 0.323, 0.6528], ["Te", "8f", 0.0831, 0.348, 0.5086], ["Te", "8f", 0.1129, 0.1727, 0.2813], ["Te", "8f", 0.197, 0.0159, 0.4498], ["O", "8f", 0.0064, 0.4975, 0.0566], ["O", "8f", 0.0602, 0.2833, 0.1822], ["O", "8f", 0.0906, 0.2145, 0.746], ["O", "8f", 0.1128, 0.2611, 0.4349], ["O", "8f", 0.1261, 0.2633, 0.6412], ["O", "8f", 0.1361, 0.311, 0.0321], ["O", "8f", 0.1672, 0.0651, 0.8607], ["O", "8f", 0.203, 0.2355, 0.2763], ["O", "8f", 0.2383, 0.1782, 0.551]], "relaxed_in": "r²SCAN", "starting_structure": "a measured one from the Crystallography Open Database"}, "ground_state": {"method": "r²SCAN", "program": "dft", "energy_above_hull_meV_per_atom": 0, "magnetic_order": "none"}, "notes_on_the_results": {"notes": ["Every transition is moved up by 0.77 eV, which makes the least direct gap 4.41 eV, as in HSE06. The band gap in HSE06 is 4.30 eV, and without phonons nothing is absorbed between the two.", "The transition across r²SCAN's least direct gap, at a point near k = (0.11, 0.5, −0.06), is weak: its Kane energy 2|p|²/m is 0.18 eV, as a mean over polarisations. The first transition at that point whose mean Kane energy is 1 eV or more lies 0.88 eV higher.", "Some polarisation reaches 1 per μm at 4.41 eV, and at 4.66 eV all of them do, a spread of 0.24 eV. The first polarisation lies at 43° from c and the last at 23° from a, 87° apart. In between, the strongest absorption falls back to 1.4 per μm, at 4.60 eV.", "Up to 11 eV, the mean ε₂, smoothed by 0.1 eV, has a peak of 5.2 at 6.6 eV.", "Spin–orbit coupling, which is left out, narrows the band gap by 0.07 eV, but hardly changes the least direct one.", "The onsets share the error of HSE06's gap. In our tests on crystals other than halides to which it gave 4 to 6 eV, HSE06 missed 14 measured band gaps by 0.4 eV on average, nearly always too narrow, and 28 edges of absorption by as much, either way."]}, "run_times": {"this_property": ["HSE06 single point with band energies (56 atoms, 12 k-points, bands at 5 k-points): 4.0 min on 32 vCPUs (Intel Xeon).", "r²SCAN single point with independent-particle optics (56 atoms, 24 k-points, 12-point k-mesh for the optics, 468 bands, k·p interpolation between the k-points): 81 s on 16 vCPUs (AMD EPYC).", "r²SCAN single point with independent-particle optics (56 atoms, 24 k-points, 1 k-point for the optics, 125 empty bands): 54 s on 16 vCPUs (AMD EPYC).", "Together these used 2.8 vCPU-hours."]}}